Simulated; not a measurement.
{"formula": "Mn3Cr2Nb(PO4)6", "space_group": "P1", "property": "refractive index and optical absorption", "method": {"name": "r²SCAN+U by independent particles, moved to HSE06's gap, without excitons, local fields, phonons or spin–orbit coupling", "program": "dft", "known_error": "We have no test on magnets, and in our tests on 54 other crystals with direct gaps over 1.2 eV, it missed the refractive index measured below the gap by 3% on average."}, "notes": ["HSE06 can hold up moments and open a false gap in a compound that is really a metal, as many with one d electron or a mixed valence are.", "The onsets share the error of HSE06's gap. In our tests on 44 magnetic insulators of 3d metals, HSE06 missed the measured gap, mostly an edge of absorption, by 0.7 eV on average, and was usually too wide.", "The remaining notes are on the crystal's structure and ground state.", "In our tests on oxides, the gap in r²SCAN with a U missed measured ones by 0.5 eV on average, and was about as often too wide as too narrow.", "r²SCAN+U can choose the wrong magnetic order, or give one to a crystal that really has none.", "With a U, an order of the d orbitals can distort a crystal far more than it really does."], "caution": "Some of these results are doubtful; see the notes after them.", "structure": {"cell": {"a": 8.312, "b": 8.347, "c": 8.409, "alpha": 62.37, "beta": 62.79, "gamma": 62.67}, "sites": [["Mn", "1a", 0, 0, 0], ["Mn", "1a", 0.1993, 0.2015, 0.2032], ["Mn", "1a", 0.6936, 0.7077, 0.7052], ["Cr", "1a", 0.343, 0.3502, 0.3512], ["Cr", "1a", 0.8459, 0.8509, 0.85], ["Nb", "1a", 0.498, 0.4987, 0.5005], ["P", "1a", 0.0925, 0.8006, 0.4045], ["P", "1a", 0.2894, 0.6, 0.9167], ["P", "1a", 0.4003, 0.0986, 0.7947], ["P", "1a", 0.5984, 0.9159, 0.2928], ["P", "1a", 0.7971, 0.4035, 0.1019], ["P", "1a", 0.9111, 0.2971, 0.6097], ["O", "1a", 0.0242, 0.8171, 0.2602], ["O", "1a", 0.0932, 0.7424, 0.9079], ["O", "1a", 0.1082, 0.2804, 0.4565], ["O", "1a", 0.1789, 0.9544, 0.3418], ["O", "1a", 0.2541, 0.5942, 0.4281], ["O", "1a", 0.2584, 0.0265, 0.809], ["O", "1a", 0.2654, 0.4389, 0.1127], ["O", "1a", 0.3379, 0.1888, 0.9401], ["O", "1a", 0.3676, 0.525, 0.7445], ["O", "1a", 0.4246, 0.2592, 0.5867], ["O", "1a", 0.4361, 0.1121, 0.2739], ["O", "1a", 0.4394, 0.6642, 0.8967], ["O", "1a", 0.5174, 0.747, 0.3666], ["O", "1a", 0.5897, 0.4293, 0.2597], ["O", "1a", 0.6038, 0.9561, 0.786], ["O", "1a", 0.6646, 0.887, 0.4439], ["O", "1a", 0.7386, 0.9097, 0.0976], ["O", "1a", 0.7444, 0.3708, 0.5233], ["O", "1a", 0.7883, 0.605, 0.9577], ["O", "1a", 0.8157, 0.2547, 0.0383], ["O", "1a", 0.8693, 0.4466, 0.6844], ["O", "1a", 0.9027, 0.0988, 0.7467], ["O", "1a", 0.9475, 0.344, 0.1908], ["O", "1a", 0.9524, 0.7907, 0.6055]], "relaxed_in": "r²SCAN+U (U = 1.7 eV on Mn and 1 eV on Cr)", "starting_structure": "a calculated one from the Materials Project"}, "values": {"refractive_index_at_long_wavelengths": 2.03, "electronic_permittivity": 4.11, "refractive_index_at_589_nm": 1.55, "refractive_index_at_589_nm_by_polarisation": {"at 46° from b": 1.3, "at 27° from a": 1.43, "at 36° from c": 1.87}, "birefringence_at_long_wavelengths": 0.225, "birefringence_at_589_nm": 0.565, "abbe_number": null, "onset_of_direct_absorption_at_1_per_μm_eV": 1.51, "onset_above_band_gap_eV": 0.01, "onset_of_direct_absorption_at_10_per_μm_eV": 1.55, "direct_absorption_at_589_nm_per_μm": 2.3, "efficiency_of_an_ideal_solar_cell_0.5_μm_thick_by_direct_absorption_percent": 27.6}, "ground_state": {"method": "r²SCAN+U", "program": "dft", "energy_above_hull_meV_per_atom": 109, "magnetic_order": "antiferromagnetic"}, "notes_on_the_results": {"notes": ["Every transition is moved up by 1.02 eV, which makes the least direct gap 1.51 eV, as in HSE06. That is also its band gap, to within 0.02 eV.", "The transition across r²SCAN+U's least direct gap is weak: its Kane energy 2|p|²/m is 0.06 eV, as a mean over polarisations. No transition at that point up to 3.0 eV higher has a mean Kane energy of 1 eV. But absorption is strong just above that gap, so the transition across the least direct gap doesn't describe the edge.", "Some polarisation reaches 1 per μm at 1.51 eV, and at 1.64 eV all of them do, a spread of 0.13 eV. The first polarisation lies at 22° from a and the last at 43° from c, 84° apart.", "Up to 9 eV, the mean ε₂, smoothed by 0.1 eV, has peaks of 4.1 at 1.7 eV, 1.3 at 2.8 eV, 2.1 at 6.3 eV and 1.8 at 8.4 eV.", "Light of 589 nm lies above the direct gap, so the index there is the real part of a complex one, which we haven't tested and which can change fast with the wavelength. The mean index rises by 0.8063 from 656 to 486 nm, for an Abbe number of 0.7, which doesn't count, since the crystal absorbs at or near those wavelengths.", "Sunlight (AM1.5G) offers 29.0 mA/cm² above the band gap of 1.50 eV, of which a film 500 nm thick on a mirror, with no reflection at its front, absorbs 25.0. With only the radiative loss of a perfect absorber with that gap, a film's efficiency would be 27.6%. That is as uncertain as the absorption near the edge.", "The shift exceeds the gap that it corrects, so the strength of the absorption near the edge is uncertain. Where that absorption is strong, the index is uncertain too, even at long wavelengths. In a magnet one shift for all transitions is crude, and those within an ion's own shell, which colour many such crystals, are missing.", "The remaining notes are on the crystal's structure and ground state.", "The crystal's relaxation began in space group R3 with 36 atoms in the primitive cell, and didn't keep that symmetry."]}, "run_times": {"this_property": ["HSE06 single point with band energies (72 atoms, 6 k-points, bands at 7 k-points, spin-polarised): 7.8 min on 32 vCPUs (Intel Xeon).", "r²SCAN+U single point with independent-particle optics (72 atoms, 72 k-points, 36-point k-mesh for the optics, 515 bands, k·p interpolation between the k-points, spin-polarised): 15 min on 32 vCPUs (Intel Xeon).", "r²SCAN+U single point with independent-particle optics (72 atoms, 72 k-points, 1 k-point for the optics, 141 empty bands, spin-polarised): 26 min on 16 vCPUs (AMD EPYC).", "Together these used 19 vCPU-hours."]}}